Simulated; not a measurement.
{"formula": "SmPd2Al3", "space_group": "P6/mmm", "property": "the elastic constants, and the bulk, shear and Young's moduli, in a hybrid", "method": {"name": "small strains in a hybrid, starting from the crystal as relaxed in HSEsol", "program": "dft", "run_in": "HSEsol", "as_run": ["The DFT code strained the relaxed crystal in HSEsol. Its stresses are corrected for a coarse k-mesh by runs of r²SCAN. r²SCAN has next to no gap there, so a second coarse mesh checks that correction."], "in_general": "The crystal is strained slightly along each independent direction, in the hybrid that relaxed it and its own magnetic order. Each cell's atoms are relaxed on a coarse k-mesh, and r²SCAN's change of stress on a fine one corrects for that, except in a magnetic or correlated insulator, or where a strain nearly closes r²SCAN's gap. The moduli are Hill's means at 0 K. The DFT code relaxes the crystal and each strained cell's atoms, and gives the stresses. Our own scripts combine them and fit the constants.", "caveats": ["Those differ slightly, which adds to the error of any difference between the runs, and can by itself fail a check.", "Our PAW files hold the 4f electrons of Sm in the core, as those of a trivalent ion, so its 4f moments and levels are left out unless a method treats that shell by name."]}, "values": {"bulk_modulus_in_GPa": 125, "shear_modulus_in_GPa": 68, "Young's_modulus_in_GPa": 174}, "structure": {"cell": {"a": 5.387, "c": 4.161}, "sites": [["Sm", "1a", 0, 0, 0], ["Pd", "2c", "1/3", "2/3", 0], ["Al", "3g", 0.5, 0, 0.5]], "relaxed_in": "HSEsol", "starting_structure": "a measured one from the Crystallography Open Database"}, "notes_on_the_results": {"notes": ["The DFT code strained the relaxed crystal in HSEsol. Its stresses are corrected for a coarse k-mesh by runs of r²SCAN. r²SCAN has next to no gap there, so a second coarse mesh checks that correction.", "Elastic constants in GPa (atoms relaxed under strains of about 2%, x along a and y in the plane of a and b): C₁₁ = 197, C₁₂ = 74.7, C₁₃ = 83.6, C₃₃ = 259, C₄₄ = 73.2.", "A polycrystal, by Hill's mean: bulk modulus 125 GPa, shear modulus 68.4 GPa, Young's modulus 174 GPa, Poisson's ratio 0.27.", "With 189 k-points on the coarse mesh in place of 150, the bulk and shear moduli are 125 and 68.8 GPa, and single strains' stiffnesses move by up to 2%.", "Held at HSEsol's lattice and not its own, and with its atoms relaxed, r²SCAN gives a bulk modulus of 132 GPa and a shear modulus of 69.9 GPa."], "on_the_method": {"caveats": ["With 189 k-points on the coarse mesh in place of 150, the bulk and shear moduli are 125 and 68.8 GPa, and single strains' stiffnesses move by up to 2%."]}}, "run_times": {"this_calculation": ["r²SCAN relaxation in a fixed cell for the elastic constants, 5 runs (6 atoms, 2,704 k-points): from 7 s (1 step) to 38 s (3 steps) on 16 vCPUs, summing to 1.7 min.", "HSEsol relaxation in a fixed cell for the elastic constants, 4 runs (6 atoms, 150 k-points): from 16 s (1 step) to 1.8 min (2 steps) on 16 vCPUs, summing to 3.5 min.", "r²SCAN single point for the elastic constants, 8 runs (6 atoms): from 5 s (150 k-points) to 7 s (189 k-points) on 4 vCPUs (AMD EPYC), summing to 48 s.", "r²SCAN single point for the elastic constants, 2 runs (6 atoms, 2,704 k-points): 14 s each on 4 vCPUs (AMD EPYC).", "r²SCAN single point for the elastic constants, 2 runs (6 atoms, 2,704 k-points): 11 to 25 s each on 16 vCPUs.", "HSEsol single point for the elastic constants, 4 runs (6 atoms, 189 k-points): 17 to 78 s each on 16 vCPUs, summing to 2.9 min.", "Together these used 2.4 vCPU-hours."]}}